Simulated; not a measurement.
{"formula": "HgGaCl4", "space_group": "P-1", "property": "Bader charges", "method": {"name": "r²SCAN+rVV10, with Bader's analysis of the density", "program": "our DFT code", "known_error": "In our tests on over 100 crystals, our DFT code's and VASP's mean charges of an element differed by 0.01 e in the median, and by about 0.3 e at most, in perchlorates, where our DFT code's match a calculation with all the electrons."}, "notes": ["Sites are numbered by element in the order of the structure's list, and are given only where an element's atoms differ by 0.05 e or more.", "A Bader charge is not an oxidation state: in a salt it's usually smaller, and in an alloy it also counts how the atoms share the space.", "Our own script averages the atoms' charges, and gives any maximum of the density on a bond between two like atoms of a non-metal or metalloid to those atoms.", "The values leave out spin–orbit coupling.", "The remaining notes are on the crystal's structure and ground state.", "In a crystal of molecules, the gap in r²SCAN+rVV10 was typically 35 to 45% narrower than by G₀W₀ in our tests."], "structure": {"cell": {"a": 6.346, "b": 6.369, "c": 9.275, "alpha": 83.33, "beta": 74.24, "gamma": 61.78}, "sites": [["Hg", "2i", 0.0647, 0.4887, 0.1208], ["Ga", "2i", 0.3845, 0.8518, 0.7513], ["Cl", "2i", 0.1081, 0.8305, 0.6689], ["Cl", "2i", 0.2497, 0.4693, 0.3335], ["Cl", "2i", 0.3275, 0.8337, 0.9942], ["Cl", "2i", 0.4188, 0.1719, 0.6748]], "relaxed_in": "r²SCAN+rVV10", "starting_structure": "a calculated one from the Materials Project"}, "values": {"mean_charges_e": {"Hg": 0.57, "Ga": 1.64, "Cl": -0.55}, "charges_of_unlike_sites_e": {"Cl1": -0.56, "Cl2": -0.49, "Cl3": -0.6, "Cl4": -0.57}, "mean_basin_volumes_Å3": {"Hg": 25.9, "Ga": 10.7, "Cl": 30.5}}, "ground_state": {"method": "r²SCAN+rVV10", "program": "our DFT code", "energy_above_hull_meV_per_atom": 0, "magnetic_order": "none"}, "run_times": {"this_property": ["Our DFT code, r²SCAN+rVV10 single point with Bader charges (12 atoms, 144 k-points): 13 s on 16 vCPUs (Intel Xeon)."]}}